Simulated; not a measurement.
{"formula": "CdZnS2", "space_group": "Pmn2_1", "property": "elastic stiffness", "method": {"name": "r²SCAN, from the stresses under strains of about 1% with the atoms relaxed, at 0 K", "program": "dft", "known_error": "In our tests of r²SCAN on semiconductors and insulators without moments, the bulk modulus was typically 6% from the measured one (167 crystals), and the shear modulus 4%, mostly too high (57)."}, "notes": ["The constants are the independent ones, in Voigt's notation, with x along a and y in the plane of a and b.", "The first three moduli are a polycrystal's, as Hill's means of Reuss's and Voigt's bounds, and they give the sound speeds and the Debye temperature. The hydrostatic bulk modulus is a single crystal's, in the limit of zero pressure. The minimum conductivity is Cahill's estimate of what vibrations alone would carry in the same solid fully disordered, at high temperature, and isn't the crystal's.", "An elastically stable crystal can still have unstable vibrations.", "The remaining notes are on the crystal's structure and ground state.", "The gap in r²SCAN is typically 20 to 30% too narrow, by our tests."], "values": {"bulk_modulus_GPa": 67.6, "shear_modulus_GPa": 24.2, "young_modulus_GPa": 64.9, "poisson_ratio": 0.34, "elastically_stable": true, "elastic_constants_GPa": {"C11": 98.8, "C12": 55.7, "C13": 43.0, "C22": 108, "C23": 47.1, "C33": 111, "C44": 21.6, "C55": 20.4, "C66": 23.3}, "density_g_per_cm3": 4.5, "hydrostatic_bulk_modulus_GPa": 67.5, "bulk_modulus_bounds_GPa": [67.5, 67.8], "shear_modulus_bounds_GPa": [23.8, 24.6], "universal_anisotropy_index": 0.15, "bulk_over_shear_modulus": 2.8, "young_moduli_along_x_y_z_GPa": [66.3, 71.3, 85.5], "linear_compressibilities_along_x_y_z_per_TPa": [5.56, 4.15, 5.09], "longitudinal_sound_speed_km_per_s": 4.71, "transverse_sound_speed_km_per_s": 2.32, "mean_sound_speed_km_per_s": 2.6, "debye_temperature_K": 275, "minimum_lattice_thermal_conductivity_W_per_m_K": 0.66}, "structure": {"cell": {"a": 3.956, "b": 6.984, "c": 6.455}, "sites": [["Cd", "2a", 0, 0.0945, 0], ["Zn", "2a", 0, 0.4223, 0.4976], ["S", "2a", 0, 0.1053, 0.608], ["S", "2a", 0, 0.4367, 0.1322]], "relaxed_in": "r²SCAN", "starting_structure": "a calculated one from the Alexandria database"}, "ground_state": {"method": "r²SCAN", "program": "dft", "energy_above_hull_meV_per_atom": 21, "magnetic_order": "none"}, "notes_on_the_results": {"notes": ["The remaining notes are on the crystal's structure and ground state.", "Another structure of this formula, one built by analogy in space group I-42d, lies 13 meV per atom below the crystal."]}, "run_times": {"this_property": ["r²SCAN relaxation in a fixed cell for the elastic constants, 6 runs (8 atoms, 108 k-points, 4 steps): 11 to 12 s each on 16 vCPUs (AMD EPYC), summing to 69 s.", "r²SCAN relaxation in a fixed cell for the elastic constants (8 atoms, 108 k-points, 3 steps): 19 s on 4 vCPUs (AMD EPYC).", "Together these used 20 vCPU-minutes."]}}